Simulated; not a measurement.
{"formula": "La2ZnPdO6", "space_group": "P2_1/c", "property": "point defect", "of": {"defect": "Mg on La's site"}, "method": {"name": "HSE06 supercell at one k-point, with the atoms held where r²SCAN left them after a search in PBEsol, and corrected for its size", "program": "VASP 6.6.1, with our DFT code for the band gap and the permittivities, and pydefect 0.10.1 for the correction"}, "notes": ["Charges from +1 to −1 were calculated, in a supercell of 80 atoms whose images lie 11.2 Å apart. There, at one mean-value k-point, away from Γ, VASP relaxed nine defect structures with PBEsol, and then, with r²SCAN, the best at each charge that the defect held. A relaxation stops, often at its first step in the second functional, once it is predicted to gain under 4 meV more in the first or 8 meV in the second, and that gain is counted. One that runs out of steps may have up to 50 meV left. The size correction (after Kumagai and Oba) uses a static permittivity of 22 to 23 by axis.", "This Mg has no valence electron left to give once the defect's charge is −1, so at +1 the further holes are on the host's atoms. Only the nearest neighbours are listed, so longer bonds may be left out.", "In such a compound of Pd, HSE06's gap may be too wide as well as too narrow, and the levels' depths err with it.", "The remaining notes are on the crystal's structure and ground state.", "The gap of an oxide of Zn, Cd, In or tetravalent Sn in r²SCAN is often half the real one."], "caution": "Some of these results are doubtful; see the notes after them.", "structure": {"cell": {"a": 5.583, "b": 5.652, "c": 9.673, "beta": 125.22}, "sites": [["La", "4e", 0.2594, 0.0451, 0.7496], ["Zn", "2a", 0, 0, 0], ["Pd", "2d", 0.5, 0, 0.5], ["O", "4e", 0.169, 0.0186, 0.253], ["O", "4e", 0.2573, 0.7064, 0.0448], ["O", "4e", 0.3409, 0.213, 0.0456]], "relaxed_in": "r²SCAN", "starting_structure": "a calculated one from the Alexandria database"}, "values": {"host_band_gap_eV": 2.94, "stable_charges": [1, -1], "transition_levels": [{"charges": "+1/-1", "above_valence_band_eV": 0.39, "below_conduction_band_eV": 2.55}]}, "ground_state": {"method": "r²SCAN", "program": "our DFT code", "energy_above_hull_meV_per_atom": 0, "magnetic_order": "none"}, "notes_on_the_results": {"notes": ["VASP then ran HSE06 on four of the defect's structures and on the perfect cell, with the atoms held. Those are the states that were stable in r²SCAN or might become so, and the hybrid hasn't tested any other charge. The valence-band top is the perfect cell's highest level, moved by r²SCAN's step from its k-point to the true top, and the gap of 2.9 eV is HSE06's by our DFT code.", "As the Fermi level rises through the gap, the defect's charge goes from +1 to −1. (+1/−1) lies 0.39 eV above the valence-band top and 2.55 eV below the conduction-band bottom. It takes more than one electron at once (negative U), and there the charge 0 lies 0.16 eV higher.", "Counting from the valence-band top, the study from r²SCAN's energies, in the same gap, has (+1/−1) at 0.44 eV.", "At a charge of −1, it has 6 O at 2.06 to 2.94 Å, where La had 8 O at 2.40 to 2.79 Å (of which 2 O are now 3.03 to 3.08 Å away). At a charge of +1, it has 6 O at 2.07 to 2.80 Å, where La had 8 O at 2.40 to 2.79 Å (of which 2 O are now 3.14 to 3.23 Å away), and lies 0.7 Å off the site, and one O atom has moved 1.3 Å towards the defect's site, and two O have formed a bond of 1.47 Å.", "At a charge of +1, HSE06 leaves a force of 0.9 eV/Å, net of any in the perfect cell, on an atom, so that state might gain up to some tenths of an eV by relaxing."], "on_the_method": {"known_error": "Only two deep acceptors' levels were checked, which were 0.06 and 0.13 eV deeper than measured."}}, "run_times": {"this_property": ["Our DFT code, r²SCAN single point (20 atoms, 36 k-points): 16 s on 4 vCPUs (Intel Xeon).", "Our DFT code, HSE06 single point (20 atoms, 32 k-points): 1.9 min on 16 vCPUs (Intel Xeon).", "Our DFT code, r²SCAN single point with band energies (20 atoms, 72 k-points, bands at 4 k-points): 24 s on 4 vCPUs (Intel Xeon).", "Our DFT code, r²SCAN DFPT Γ-point phonons, permittivity and Born charges with their ground state (20 atoms, 75 k-points, further k-points of its own for the field's response): 82 s on 16 vCPUs (Intel Xeon).", "pydefect, finite-size charge corrections, 20 runs: 1 to 3 s each on 4 vCPUs (AMD EPYC), summing to 40 s.", "Its runs, timed or not, include those on the perfect crystal, and the semilocal search for the defect's structures."]}}